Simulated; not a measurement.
{"formula": "TaB2", "space_group": "I4_1/amd", "property": "phonon-limited electrical resistivity", "method": {"name": "Harmonic phonons and their coupling to the electrons by linear response in PBEsol, with spin–orbit coupling, and then the Boltzmann equation, whose result our own script scales to the converged plasma energy", "program": "dft", "known_error": "In our tests on 16 heavy metals it gave 0.6 to 1.3 times the measured resistivities, and typically 0.85 times."}, "notes": ["The mesh of phonons stands for a supercell 13 Å wide. The electrons' smearing of 0.4 eV, with which the phonons were calculated, can hide a weak charge-density wave. For the sums over the Fermi surface, the phonons and their coupling were interpolated onto a much denser mesh.", "The resistivity that is given without an axis is the inverse of the conductivity's mean over directions, the mean free path is a mean too, and the plasma energy a root mean square.", "In our tests on 19 superconductors, which were without spin–orbit coupling, λ in PBEsol missed the value inferred from experiment by a factor of 1.4 on average.", "It's in PBEsol since we don't run r²SCAN's linear response with spin–orbit coupling."], "caution": "Some of these results are doubtful; see the notes after them.", "values": {"resistivity_300K_microohm_cm": 8.9, "resistivity_by_axis_300K_microohm_cm": {"a": 8.6, "c": 9.5}, "resistivity_rise_300K_percent_per_K": 0.44, "resistivity_77K_microohm_cm": 1.0, "resistivity_of_8nm_wire_along_best_of_three_axes_300K_microohm_cm": 16, "current_weighted_mean_free_path_300K_nm": 7.3, "drude_lifetime_300K_fs": 7.5, "electronic_thermal_conductivity_by_wiedemann_franz_300K_W_per_m_K": 83, "plasma_energy_eV": 8.6, "plasma_energy_by_axis_eV": {"a": 8.8, "c": 8.2}, "root_mean_square_fermi_speed_1e6_m_per_s": 0.92, "states_of_both_spins_at_fermi_level_per_eV_per_atom": 0.3, "electron_phonon_coupling_lambda": 0.69, "transport_electron_phonon_coupling": 0.68, "phonon_energy_below_which_half_of_the_transport_coupling_lies_meV": 19, "phonon_energy_below_which_half_of_the_resistivity_at_77K_lies_meV": 17}, "measured": ["Measured on TaB2 (P6/mmm): resistivity 14 μΩ cm (298 K, probably sintered sample).", "Measured on TaB2 (P6/mmm): resistivity 14 μΩ cm (295 K, handbook value).", "Measured on TaB2 (AlB2 type, P6/mmm): resistivity 33 μΩ cm.", "Measured on TaB2 (P6/mmm): resistivity 14 μΩ cm.", "Measured on TaB2 (P6/mmm): resistivity 33 μΩ cm (298 K).", "Measured on TaB2 (P6/mmm): resistivity 37.4 μΩ cm (298 K, probably sintered sample)."], "structure": {"origin_choice": 2, "cell": {"a": 3.189, "c": 10.739}, "sites": [["Ta", "4a", 0, 0.75, 0.125], ["B", "8e", 0, 0.25, 0.2917]], "relaxed_in": "r²SCAN", "starting_structure": "a calculated one from the Alexandria database"}, "ground_state": {"method": "r²SCAN", "program": "dft", "energy_above_hull_meV_per_atom": 75, "magnetic_order": "none"}, "notes_on_the_results": {"notes": ["The values aren't for the structure given, but for the one to which it relaxes again in PBEsol without spin–orbit coupling, where its volume is 0.9% smaller.", "In μΩ cm, the resistivity is 1207 times the transport coupling, λ_tr, over the square of the plasma energy in eV, times 0.81 for how fully 300 K excites the phonons, and times 0.98 for the rest: the current favours the states that scatter least, and the bands change within kT of the Fermi level. The rise with temperature and the value at 77 K are by Ziman's formula, which at 77 K lay 10 to 80% above the full Boltzmann equation in our tests.", "The wire is a square one along a, the best of three directions at right angles, whose walls scatter every electron diffusely. Wires in other directions may differ: in our two tests on cubic metals, they gave up to 7% more in NiAl, and about twice as much in ReO₃.", "The mean free path isn't scaled to the converged plasma energy, and its convergence with the mesh for the Fermi surface wasn't checked. With an eighth of the points on the mesh for the Fermi surface, the resistivity comes out within 1%, and the wire's differs by under 1%. The full mesh's density of states is within 3% of the converged one. The phonons' own mesh wasn't refined. At q = (0.5, 0, 0.5) in the reciprocal axes of the cell that is given, where a distortion would double the primitive cell, the phonons are merely interpolated, so an instability there could be missed.", "The remaining notes are on the crystal's structure and ground state.", "Another structure of this formula, a measured one (COD 1510838) in space group P6/mmm, lies 11 meV per atom below the crystal."]}, "run_times": {"this_property": ["PBEsol single point, 2 runs (6 atoms): 4 s (147 k-points) and 6 s (1,728 k-points) on 4 vCPUs (AMD EPYC).", "PBEsol relaxation (6 atoms, 800 k-points, 6 steps): 8 s on 4 vCPUs (AMD EPYC).", "PBEsol+SOC DFPT electron–phonon coupling with its ground state, Boltzmann resistivity and Eliashberg equations (6 atoms, 864 k-points, 32-point q-mesh, 16,384-point fine k- and q-mesh): 4.4 h on 60 vCPUs (Intel Xeon).", "Together these used 267 vCPU-hours."]}}